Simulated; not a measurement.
{"formula": "Cd4Te3Se", "space_group": "P-43m", "property": "self-trapping of a carrier as a small polaron", "of": {"carrier": "electron"}, "method": {"name": "r²SCAN+rVV10 supercell at one k-point, searched from several distortions in PBEsol, with the carrier's self-interaction avoided by taking its energy from an orbital of the distorted, neutral cell and its forces from a run with a twentieth of it", "program": "VASP 6.6.1, with our DFT code for the permittivities", "known_error": "In 34 cases in oxides and halides, of which only three were free holes, it agreed with measurement on whether a carrier traps itself."}, "notes": ["A starting distortion around a single atom was calculated for Cd, and for no other element.", "The values leave out spin–orbit coupling.", "The remaining notes are on the crystal's structure and ground state.", "Without spin–orbit coupling, a narrow gap in r²SCAN+rVV10 of a compound of Sb, Te, Hg or Tl can be too wide as well as too narrow.", "With spin–orbit coupling a gap in r²SCAN+rVV10 is usually too narrow, so it needn't be nearer the real one than the gap without."], "caution": "Some of these results are doubtful; see the notes after them.", "values": {"trapping_energy_eV": 0.0}, "structure": {"cell": {"a": 6.414}, "sites": [["Cd", "4e", 0.2409, 0.2409, 0.2409], ["Te", "3c", 0, 0.5, 0.5], ["Se", "1a", 0, 0, 0]], "relaxed_in": "r²SCAN+rVV10", "starting_structure": "an ordered model of a disordered alloy, made by putting other elements into a structure from the Materials Project or the Crystallography Open Database and relaxing it with the learned potential PET-OMat"}, "ground_state": {"method": "r²SCAN+rVV10", "program": "our DFT code", "energy_above_hull_meV_per_atom": 11, "magnetic_order": "none"}, "notes_on_the_results": {"notes": ["The supercell has 48 atoms, and its images lie 11.1 Å apart. In that cell, at one mean-value k-point, away from Γ, VASP relaxed one starting distortion with PBEsol, in which it never bound the electron, and then that one with r²SCAN+rVV10. In r²SCAN+rVV10, at that k-point, the undistorted cell's lowest empty orbital is 59% on Cd, 21% on Se and 20% on Te, counting only what lies within spheres about the atoms, which would miss much of it if it is s-like.", "No self-trapped electron was found. From the likeliest starting structure it spread too far to count as localised in both functionals, even when the forces that it exerts on the atoms were artificially increased. So the trapping energy is given as 0. A large polaron, wider than the cell, isn't ruled out.", "Another form of this crystal is 3 meV per atom lower, so this one may be unstable to a distortion that this supercell can't hold."]}, "run_times": {"this_property": ["Our DFT code, r²SCAN single point, 2 runs (8 atoms): 7 s (32 k-points) and 11 s (128 k-points) on 4 vCPUs (AMD EPYC).", "Our DFT code, r²SCAN single point with band energies, 2 runs (8 atoms, 32 k-points): 4 s (bands at 2 k-points) and 7 s (bands at 19 k-points) on 4 vCPUs (AMD EPYC).", "Our DFT code, r²SCAN DFPT Γ-point phonons, permittivity and Born charges with their ground state (8 atoms, 5×5×5 k-mesh, 7×7×7 k-mesh for the density and further k-points of its own for the field's response): 68 s on 16 vCPUs (AMD EPYC).", "pydefect, finite-size charge corrections: 2 s on 4 vCPUs (AMD EPYC)."]}}